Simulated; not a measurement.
{"material": "amorphous Zr₀.₆Si₀.₄O₂ on monolayer WS₂", "family": "amorphous insulators on monolayer channels", "design": {"channel": "WS2", "host": "Zr", "guest": "Si", "share": 0.4, "nitrogen": 0}, "what": "one periodic stack of amorphous Zr₀.₆Si₀.₄O₂ and monolayer WS₂, with two interfaces", "formula": "W12Zr24H8O84S24Si16", "method": "A stack is periodic, with one perfect trigonal prismatic sheet of 12 formula units between the two faces of a film of the insulator. The film was melted and quenched alone by the learned potential PET-MAD, with every mass set to 25 u, and four hydrogens on each face, which extra anions balance (two H₂O in an oxide). Restraints kept it within 21 Å, the anions apart, and each hydrogen on an anion near its face. That potential, with D3's dispersion, laid the sheet on the film and set the stack's height. Then r²SCAN+rVV10 relaxed its atoms for up to about eight steps at Γ, and r²SCAN at one other k-point lined up the sheet and the film's middle by the potentials at their atoms. The insulator's edges are medians over 6 cells of the glass alone, which PET-MAD quenched and r²SCAN relaxed. They are from PBE0 with 1/ε∞ of exact exchange, in one snapshot of PET-MAD's zero-point and 300 K vibrations. The sheet is cut from the 2H crystal, as r²SCAN+rVV10 relaxes that. Its edges are the free sheet's in HSE06, each moved as spin–orbit coupling moves r²SCAN's. The code is our DFT code, but for the crystal, the spin–orbit shifts and the glass's ε∞, which are VASP's.", "check_against_measurements": {"summary": "This method failed its check, against 20 barriers for holes by photoemission on MoS₂ and WS₂ of one or more layers. A change of insulator was 1.31 eV off (root mean square), where 0.5 was allowed and predicting no change gives 1.28. The values were 1.0 eV off, and the worst, one each of TiO₂ and ZnO, 2.5 eV. Three changes of channel on silica were 0.95 eV off, against 0.57. Six conduction edges by internal photoemission were from 0.4 eV too low to 1.4 eV too high. These figures are from before hydrogen was tethered to the anions in the melt. The channel's gap, which the barrier for electrons subtracts, is unchecked, as are the density, the permittivity and the bonds.", "properties": {}}, "caveats": ["The barriers rest on the dipoles of the film's faces, which the potential and the assumed amount of hydrogen set, and the standard errors leave that out. The potential feels no long-range field, and nothing keeps a film unpolarised. So a stack's barriers are for the film's middle, between faces whose own can differ by 2 eV. An insulator that is grown on a sheet may meet it quite differently, and its screening of the sheet's gap isn't included.", "A stack has a gap if r²SCAN gives it over 0.3 eV at its one k-point. The others are averaged in, and the mean is unsound if they are the majority.", "By our own rule, a cell is partly crystallised if its cations' strongest Bragg peak is over half a perfect crystal's. Glassy ones have 0.15 to 0.4 of it, and some lie between.", "The hybrid's gaps of these glasses can miss those of real films by about 2 eV either way. Silica's is 9.9 eV against a measured 8.9 (Afanas'ev and Stesmans, 2000).", "The quick quench leaves defects in some films, such as molecules of water, or silicon with under four anions."], "against_photoemission": "This very pair wasn't compared. In the check's ZrO₂ on monolayer WS₂, the barrier for holes is 0.57 eV below one group's measured value. This design may miss by another amount.", "this_stack": {"electron_barrier_ev": 1.456, "hole_barrier_ev": 3.185, "r2scan_gap_at_one_k_point_ev": 2.484}, "mean_of_all_stacks": {"electron_barrier_ev": 1.64, "hole_barrier_ev": 2.997, "percent_with_a_gap": 100.0}, "partly_crystallised": false, "strongest_bragg_peak_of_the_cations": 0.196, "closest_pair_across_without_hydrogen": {"atoms": "S–O", "angstrom": 3.06}, "hydrogens_on_no_anion": 0, "oxygens_with_two_or_more_hydrogens": 0, "silicons_with_under_four_anions": 0, "quench_ps": 14.4, "structure_from_learned_potential": {"lattice_angstrom": [[10.97, 0.0, 0.0], [-5.485, 9.5, 0.0], [0.0, 0.0, 25.144]], "sites_fractional": [["W", 0.1658, 0.6615, 0.0641], ["S", 0.8339, 0.3293, 0.0016], ["S", 0.8347, 0.3313, 0.1236], ["W", 0.3335, 0.9968, 0.065], ["S", 0.0014, 0.6641, 0.0018], ["S", 0.9997, 0.6621, 0.1262], ["W", 0.1666, 0.1624, 0.0655], ["S", 0.8337, 0.8296, 0.0023], ["S", 0.8334, 0.83, 0.1265], ["W", 0.3335, 0.4959, 0.0646], ["S", 0.0015, 0.1618, 0.0025], ["S", 0.9987, 0.1633, 0.1268], ["W", 0.5004, 0.8294, 0.0645], ["S", 0.1682, 0.4963, 0.0018], ["S", 0.1662, 0.4958, 0.1263], ["W", 0.5003, 0.3298, 0.0644], ["S", 0.1671, 0.9966, 0.003], ["S", 0.1665, 0.9951, 0.1272], ["W", 0.6667, 0.6626, 0.0644], ["S", 0.3322, 0.328, 0.0034], ["S", 0.3345, 0.3305, 0.1271], ["W", 0.8334, 0.9963, 0.0643], ["S", 0.4999, 0.6623, 0.0024], ["S", 0.5001, 0.6631, 0.1267], ["W", 0.6658, 0.1617, 0.0634], ["S", 0.333, 0.8306, 0.0033], ["S", 0.3324, 0.8281, 0.1261], ["W", 0.8336, 0.4981, 0.0632], ["S", 0.4988, 0.1624, 0.002], ["S", 0.5015, 0.1639, 0.1261], ["W", 0.0, 0.8292, 0.0645], ["S", 0.6656, 0.4962, 0.0017], ["S", 0.6677, 0.4962, 0.1262], ["W", 0.002, 0.3293, 0.0635], ["S", 0.6665, 0.9951, 0.0018], ["S", 0.6666, 0.9972, 0.1262], ["Si", 0.4806, 0.4284, 0.3055], ["O", 0.2302, 0.0719, 0.4196], ["O", 0.9377, 0.3534, 0.7908], ["O", 0.1912, 0.0918, 0.73], ["Si", 0.3274, 0.329, 0.8328], ["O", 0.163, 0.6963, 0.8591], ["Zr", 0.031, 0.9678, 0.6786], ["O", 0.9267, 0.8353, 0.3794], ["O", 0.4798, 0.6358, 0.4805], ["Zr", 0.3615, 0.2107, 0.667], ["O", 0.2443, 0.8854, 0.3392], ["Zr", 0.1788, 0.6381, 0.5158], ["O", 0.7357, 0.3927, 0.6027], ["O", 0.4426, 0.983, 0.2304], ["O", 0.5245, 0.7846, 0.2918], ["Zr", 0.178, 0.4265, 0.6334], ["O", 0.9683, 0.6257, 0.7811], ["O", 0.214, 0.9915, 0.6442], ["O", 0.8431, 0.2524, 0.6876], ["O", 0.0078, 0.4703, 0.6361], ["Si", 0.6109, 0.7748, 0.456], ["Zr", 0.8992, 0.0207, 0.3437], ["O", 0.939, 0.7884, 0.625], ["O", 0.5239, 0.8965, 0.7], ["O", 0.0653, 0.033, 0.587], ["O", 0.3834, 0.7732, 0.5369], ["O", 0.7502, 0.0643, 0.3875], ["O", 0.1204, 0.7331, 0.5717], ["O", 0.9529, 0.6402, 0.2898], ["Si", 0.8808, 0.4349, 0.482], ["Si", 0.645, 0.122, 0.3698], ["Zr", 0.9723, 0.4492, 0.7223], ["O", 0.3568, 0.6169, 0.6399], ["O", 0.4282, 0.4454, 0.7895], ["O", 0.4756, 0.3696, 0.4746], ["O", 0.7052, 0.5701, 0.7662], ["O", 0.7201, 0.2223, 0.2333], ["O", 0.7247, 0.1649, 0.5272], ["O", 0.3538, 0.7044, 0.3674], ["O", 0.922, 0.8141, 0.7305], ["O", 0.2648, 0.7874, 0.7047], ["O", 0.1707, 0.4843, 0.7136], ["O", 0.7184, 0.3987, 0.4867], ["Si", 0.2092, 0.6366, 0.4017], ["O", 0.3734, 0.4068, 0.8908], ["Zr", 0.907, 0.7418, 0.4489], ["O", 0.1042, 0.1215, 0.3377], ["O", 0.9175, 0.6752, 0.8798], ["Zr", 0.7414, 0.0331, 0.6939], ["O", 0.8707, 0.1406, 0.2915], ["Zr", 0.3694, 0.6746, 0.723], ["O", 0.7733, 0.6194, 0.5557], ["O", 0.8613, 0.9821, 0.6531], ["O", 0.6196, 0.9222, 0.4752], ["Si", 0.15, 0.1561, 0.4002], ["O", 0.2007, 0.6664, 0.2644], ["O", 0.2343, 0.5026, 0.5492], ["O", 0.6678, 0.0775, 0.62], ["O", 0.3486, 0.6734, 0.8001], ["Si", 0.0556, 0.5746, 0.2957], ["Si", 0.8306, 0.2614, 0.2824], ["O", 0.4331, 0.5286, 0.3375], ["O", 0.9852, 0.0971, 0.4232], ["O", 0.1783, 0.238, 0.5176], ["O", 0.7562, 0.782, 0.4768], ["O", 0.9775, 0.5975, 0.461], ["Si", 0.0474, 0.1516, 0.5557], ["Si", 0.3953, 0.93, 0.6807], ["O", 0.082, 0.5688, 0.36], ["Zr", 0.9571, 0.1979, 0.817], ["O", 0.4597, 0.4767, 0.5634], ["Zr", 0.8263, 0.2709, 0.6015], ["O", 0.1618, 0.2689, 0.8215], ["Zr", 0.3706, 0.8484, 0.2877], ["O", 0.9554, 0.459, 0.5402], ["O", 0.4827, 0.3222, 0.3497], ["O", 0.7492, 0.562, 0.3961], ["O", 0.5709, 0.1635, 0.4184], ["O", 0.5111, 0.3859, 0.7008], ["O", 0.0095, 0.2534, 0.59], ["O", 0.8396, 0.0551, 0.7627], ["O", 0.2446, 0.3199, 0.4138], ["O", 0.4222, 0.0726, 0.7126], ["O", 0.2025, 0.5311, 0.448], ["Si", 0.8615, 0.6517, 0.7412], ["O", 0.502, 0.9953, 0.347], ["Zr", 0.9156, 0.5966, 0.6063], ["O", 0.3779, 0.0105, 0.516], ["Zr", 0.8138, 0.6711, 0.324], ["Zr", 0.5845, 0.397, 0.552], ["Zr", 0.3352, 0.9742, 0.4037], ["O", 0.8943, 0.3189, 0.4476], ["O", 0.4224, 0.7706, 0.8939], ["O", 0.3747, 0.3397, 0.258], ["Si", 0.0422, 0.7244, 0.8358], ["O", 0.2358, 0.7739, 0.4391], ["Zr", 0.2923, 0.0319, 0.7868], ["O", 0.6543, 0.8204, 0.5765], ["Zr", 0.2127, 0.949, 0.5673], ["Si", 0.487, 0.6925, 0.345], ["O", 0.5348, 0.6406, 0.7183], ["Zr", 0.5331, 0.9861, 0.5514], ["Zr", 0.3118, 0.4196, 0.4822], ["O", 0.8722, 0.1514, 0.8876], ["O", 0.6397, 0.5374, 0.2861], ["O", 0.8751, 0.5644, 0.6906], ["O", 0.9695, 0.4129, 0.2746], ["Zr", 0.4632, 0.6581, 0.5721], ["O", 0.1103, 0.8863, 0.8183], ["Zr", 0.592, 0.3645, 0.4167], ["O", 0.2273, 0.2819, 0.6504], ["O", 0.3957, 0.9381, 0.6153], ["O", 0.8016, 0.844, 0.292], ["O", 0.6115, 0.7607, 0.3906], ["Si", 0.3315, 0.7722, 0.8429], ["O", 0.736, 0.2609, 0.3339], ["O", 0.3589, 0.1992, 0.8314], ["O", 0.0212, 0.8613, 0.5098], ["Zr", 0.8489, 0.8431, 0.5641], ["O", 0.3817, 0.9272, 0.8195], ["O", 0.8987, 0.0456, 0.5256], ["O", 0.4429, 0.2264, 0.5931], ["Si", 0.5447, 0.5107, 0.7428], ["Zr", 0.8204, 0.115, 0.4663], ["H", 0.7605, 0.2661, 0.1994], ["H", 0.5308, 0.0716, 0.228], ["H", 0.7138, 0.8282, 0.2756], ["H", 0.3808, 0.3841, 0.2243], ["H", 0.4292, 0.83, 0.9232], ["H", 0.8229, 0.6347, 0.8666], ["H", 0.3881, 0.501, 0.8915], ["H", 0.829, 0.1871, 0.9112]]}, "structure_after_r2scan": {"lattice_angstrom": [[10.97, 0.0, 0.0], [-5.485, 9.5, 0.0], [0.0, 0.0, 25.144]], "sites_fractional": [["W", 0.1759, 0.6432, 0.0629], ["S", 0.8439, 0.3111, 0.9993], ["S", 0.8451, 0.3122, 0.1225], ["W", 0.3429, 0.978, 0.0632], ["S", 0.0114, 0.6452, 0.0001], ["S", 0.0091, 0.6434, 0.1251], ["W", 0.1761, 0.1434, 0.0628], ["S", 0.8439, 0.811, 0.0001], ["S", 0.843, 0.8109, 0.1249], ["W", 0.3434, 0.4777, 0.0623], ["S", 0.0106, 0.1433, 0.9996], ["S", 0.0096, 0.1443, 0.1249], ["W", 0.5097, 0.8108, 0.0628], ["S", 0.1778, 0.4784, 0.9995], ["S", 0.1766, 0.4765, 0.1249], ["W", 0.5106, 0.3115, 0.0619], ["S", 0.1767, 0.9773, 0.0003], ["S", 0.1762, 0.9772, 0.1256], ["W", 0.6766, 0.6443, 0.0623], ["S", 0.342, 0.3096, 0.0004], ["S", 0.3442, 0.3113, 0.1246], ["W", 0.8434, 0.9777, 0.0623], ["S", 0.5098, 0.6445, 0.0001], ["S", 0.5101, 0.6441, 0.125], ["W", 0.6761, 0.1438, 0.0617], ["S", 0.3417, 0.8114, 0.0014], ["S", 0.3426, 0.81, 0.1254], ["W", 0.8434, 0.479, 0.0616], ["S", 0.5086, 0.1433, 0.9997], ["S", 0.511, 0.1458, 0.1243], ["W", 0.0102, 0.8107, 0.0627], ["S", 0.6765, 0.4784, 0.9993], ["S", 0.677, 0.4778, 0.1246], ["W", 0.0117, 0.3108, 0.0617], ["S", 0.6762, 0.9768, 0.9997], ["S", 0.6767, 0.9783, 0.1248], ["Si", 0.4725, 0.4306, 0.3075], ["O", 0.2163, 0.0727, 0.4223], ["O", 0.9393, 0.3338, 0.7877], ["O", 0.1977, 0.1067, 0.7344], ["Si", 0.3519, 0.3496, 0.8331], ["O", 0.1729, 0.7099, 0.8613], ["Zr", 0.0257, 0.9846, 0.6828], ["O", 0.9168, 0.8428, 0.3808], ["O", 0.4707, 0.64, 0.4814], ["Zr", 0.3611, 0.2213, 0.6693], ["O", 0.2323, 0.8857, 0.3439], ["Zr", 0.17, 0.6424, 0.5169], ["O", 0.7301, 0.3984, 0.6053], ["O", 0.4252, 0.9946, 0.2349], ["O", 0.5139, 0.792, 0.2931], ["Zr", 0.1727, 0.4303, 0.6337], ["O", 0.9709, 0.6331, 0.7855], ["O", 0.2102, 0.0047, 0.6478], ["O", 0.8323, 0.2512, 0.6867], ["O", 0.0011, 0.4713, 0.6378], ["Si", 0.6029, 0.778, 0.4566], ["Zr", 0.8914, 0.0283, 0.3436], ["O", 0.9484, 0.8005, 0.6268], ["O", 0.5295, 0.9071, 0.7021], ["O", 0.0609, 0.0418, 0.5887], ["O", 0.374, 0.7766, 0.5377], ["O", 0.7421, 0.0708, 0.3879], ["O", 0.1141, 0.7329, 0.575], ["O", 0.9451, 0.6466, 0.2919], ["Si", 0.8729, 0.4406, 0.4838], ["Si", 0.635, 0.127, 0.371], ["Zr", 0.9646, 0.4434, 0.7233], ["O", 0.3503, 0.6217, 0.6409], ["O", 0.4294, 0.4543, 0.7833], ["O", 0.4695, 0.3766, 0.477], ["O", 0.709, 0.5821, 0.7661], ["O", 0.7112, 0.2313, 0.233], ["O", 0.7141, 0.168, 0.5279], ["O", 0.3444, 0.7068, 0.3692], ["O", 0.9316, 0.8233, 0.7324], ["O", 0.2713, 0.7979, 0.708], ["O", 0.1655, 0.487, 0.7143], ["O", 0.7125, 0.4085, 0.4901], ["Si", 0.1999, 0.639, 0.4033], ["O", 0.4181, 0.4392, 0.8875], ["Zr", 0.9021, 0.7518, 0.4503], ["O", 0.0961, 0.1258, 0.339], ["O", 0.932, 0.6925, 0.8845], ["Zr", 0.7425, 0.0321, 0.6861], ["O", 0.86, 0.1451, 0.2912], ["Zr", 0.3679, 0.6783, 0.7235], ["O", 0.7594, 0.6258, 0.5639], ["O", 0.8366, 0.9533, 0.6434], ["O", 0.6105, 0.926, 0.4743], ["Si", 0.141, 0.1607, 0.4016], ["O", 0.1922, 0.6709, 0.2673], ["O", 0.2251, 0.5062, 0.5505], ["O", 0.6672, 0.0773, 0.6193], ["O", 0.347, 0.6761, 0.8003], ["Si", 0.046, 0.5788, 0.2978], ["Si", 0.8198, 0.2662, 0.2822], ["O", 0.4233, 0.533, 0.3365], ["O", 0.9765, 0.1045, 0.424], ["O", 0.167, 0.2433, 0.5178], ["O", 0.7471, 0.784, 0.4781], ["O", 0.9705, 0.6043, 0.4643], ["Si", 0.0381, 0.1549, 0.5562], ["Si", 0.4005, 0.9404, 0.6832], ["O", 0.0714, 0.5716, 0.3622], ["Zr", 0.9887, 0.1901, 0.8035], ["O", 0.4458, 0.4778, 0.5653], ["Zr", 0.8201, 0.2792, 0.6011], ["O", 0.1843, 0.2891, 0.8283], ["Zr", 0.3592, 0.8547, 0.29], ["O", 0.9473, 0.4597, 0.5418], ["O", 0.4745, 0.3286, 0.3538], ["O", 0.7456, 0.57, 0.3983], ["O", 0.5672, 0.1722, 0.4206], ["O", 0.5209, 0.4061, 0.6954], ["O", 0.0003, 0.254, 0.5925], ["O", 0.9182, 0.0766, 0.7345], ["O", 0.2391, 0.3248, 0.4145], ["O", 0.4267, 0.0841, 0.7137], ["O", 0.1918, 0.5322, 0.4495], ["Si", 0.8686, 0.6609, 0.7442], ["O", 0.4899, 0.9977, 0.3508], ["Zr", 0.9108, 0.6053, 0.6099], ["O", 0.3612, 0.0079, 0.5185], ["Zr", 0.8055, 0.6774, 0.3254], ["Zr", 0.5777, 0.4058, 0.555], ["Zr", 0.3252, 0.9778, 0.4076], ["O", 0.8824, 0.3236, 0.4484], ["O", 0.4398, 0.7822, 0.8908], ["O", 0.3669, 0.3375, 0.2606], ["Si", 0.051, 0.7375, 0.8388], ["O", 0.2272, 0.7751, 0.4415], ["Zr", 0.3013, 0.0448, 0.7883], ["O", 0.6389, 0.8285, 0.5733], ["Zr", 0.1969, 0.9486, 0.5715], ["Si", 0.4773, 0.6964, 0.3453], ["O", 0.5445, 0.6601, 0.7167], ["Zr", 0.5227, 0.9877, 0.552], ["Zr", 0.3037, 0.4234, 0.483], ["O", 0.8638, 0.089, 0.8618], ["O", 0.6327, 0.5382, 0.2886], ["O", 0.8783, 0.5712, 0.6937], ["O", 0.9596, 0.4177, 0.2765], ["Zr", 0.454, 0.6616, 0.5722], ["O", 0.1188, 0.8987, 0.8199], ["Zr", 0.5876, 0.3727, 0.4193], ["O", 0.2202, 0.2851, 0.6529], ["O", 0.3939, 0.9451, 0.6181], ["O", 0.791, 0.849, 0.2934], ["O", 0.6022, 0.7619, 0.3911], ["Si", 0.3392, 0.7814, 0.843], ["O", 0.7221, 0.2627, 0.3332], ["O", 0.3814, 0.2183, 0.8306], ["O", 0.0103, 0.8629, 0.5141], ["Zr", 0.8385, 0.8497, 0.5694], ["O", 0.3894, 0.9358, 0.8188], ["O", 0.8895, 0.0488, 0.5265], ["O", 0.4399, 0.233, 0.5954], ["Si", 0.5528, 0.5268, 0.7393], ["Zr", 0.8103, 0.1191, 0.4668], ["H", 0.7532, 0.258, 0.1979], ["H", 0.5119, 0.0834, 0.2297], ["H", 0.7061, 0.8355, 0.2754], ["H", 0.389, 0.3655, 0.224], ["H", 0.4683, 0.8532, 0.9178], ["H", 0.837, 0.6653, 0.8751], ["H", 0.4248, 0.5302, 0.8886], ["H", 0.814, 0.0977, 0.8916]]}, "definitions": "The barrier for holes is the channel's valence edge less the insulator's, and that for electrons is the insulator's conduction edge less the channel's. By our own rule, the glass's valence edge passes over one filled level for every 20 anions, which in oxides usually puts it 0.2 to 0.7 eV under the highest, and with nitrogen can put it further. Its conduction edge passes over up to as many empty levels that are spread over fewer than ten atoms.", "run_times": ["r²SCAN and HSE06 on the channel in our DFT code, 2 runs (3 to 12 atoms): 22 to 28 s each on 16 vCPUs (AMD EPYC, Intel Xeon).", "melt, quench and vibrations of the glass with PET-MAD, 6 runs (105 atoms): 1,181 to 1,304 s each on 4 vCPUs (Intel Xeon).", "r²SCAN relaxation of the glass in our DFT code, 6 runs (105 atoms): 92 to 478 s each on 16 vCPUs (AMD EPYC, Intel Xeon).", "levels of the glass in our DFT code, once with HSE06 and twice with dielectric-dependent PBE0, 6 runs (105 atoms): 206 to 408 s each on 16 vCPUs (AMD EPYC, Intel Xeon).", "melt and quench of the film with PET-MAD, 16 runs (132 atoms): 2,262 to 4,418 s each on 4 vCPUs (AMD EPYC).", "relaxation of the sheet on the film with PET-MAD and D3, 16 runs (168 atoms): 488 to 730 s each on 4 vCPUs (AMD EPYC).", "r²SCAN+rVV10 relaxation of the stack in our DFT code, 16 runs (168 atoms): 62 to 149 s each on 16 vCPUs (AMD EPYC)."]}